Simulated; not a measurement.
{"series": "Ions by the loss of OH from Zr(NMe2)ₙ(OH)2, in the gas", "what_changes": "the number of NMe2 ligands, n", "about": "These values are gathered from the members' own records, and the series may have further members that aren't given here. A pair of members is compared in the methods that have both. The methods disagree on it if two put it in opposite orders, each by more than any stated margin, and it's otherwise too close to tell if one is within that margin. Signs are counted likewise. A percentage is null where the mean size is within the margin. Agreement between methods doesn't show that they're right.", "quantities": [{"quantity": "the threshold at 0 K of dissociative attachment, with the electron on what is lost, in eV", "methods_and_checks": ["A threshold is the least energy that an electron has to bring for the parts at rest, with no barrier or resonance calculated, and a negative one means that the step gives out energy. Single points in PySCF, in a triple-zeta basis with diffuse functions (quadruple zeta for CCSD(T)), on ωB97X-D3(BJ) structures, with a shared spin–orbit shift and, unless the value is vertical, zero-point energy. A member may never have been made. Each ion has the lowest form that any start reached. Other isomers weren't searched for, and may lie lower. Thresholds of attachment aren't checked against measurements."], "members": [{"member": "e⁻ + Zr(OH)2 → Zr(OH) + OH⁻", "note": "The methods disagree on the spin of Zr(OH)2: the singlet is lower in ωB97M-V, by up to 0.05 eV. The relaxed Zr(OH)2 is taken as the triplet in every method. In the reference determinant of B2GP-PLYP-D3(BJ), Zr(OH) is a mixture of spins (⟨S²⟩ is 0.98, against 0.75 for a pure doublet), which makes B2GP-PLYP-D3(BJ) less sure.", "ωB97M-V": 3.62, "PBE0-D3(BJ)": 3.92, "r²SCAN-D4": 3.92, "B2GP-PLYP-D3(BJ)": 3.74, "CCSD(T)": 3.54}, {"member": "e⁻ + Zr(NMe2)(OH)2 → Zr(NMe2)(OH) + OH⁻", "note": "The methods disagree on the spin of Zr(NMe2)(OH): the triplet is lower in PBE0-D3(BJ) and r²SCAN-D4, by up to 0.05 eV. The relaxed Zr(NMe2)(OH) is taken as the singlet in every method. In ωB97M-V, Zr(NMe2)(OH) is a mixture of spins (⟨S²⟩ is 0.56, against 0.00 for a pure singlet), and no energy is corrected for that.", "ωB97M-V": 3.99, "PBE0-D3(BJ)": 4.04, "r²SCAN-D4": 4.05, "B2GP-PLYP-D3(BJ)": 4.05, "CCSD(T)": 3.98}, {"member": "e⁻ + Zr(NMe2)2(OH)2 → Zr(NMe2)2(OH) + OH⁻", "ωB97M-V": 3.74, "PBE0-D3(BJ)": 3.66, "r²SCAN-D4": 3.63, "B2GP-PLYP-D3(BJ)": 3.71}], "agreement": {"margin": 0.05, "all methods": {"on_each_member's_sign": {"agree": 3, "disagree": 0}, "on_each_pair's_order": {"agree": 2, "disagree": 1}}, "PBE0-D3(BJ) against ωB97M-V": {"on_each_member's_sign": {"agree": 3, "disagree": 0}, "on_each_pair's_order": {"agree": 2, "disagree": 1}, "mean_difference": 0.09, "mean_absolute_difference_as_percent_of_the_mean_size": 3.8, "mean_absolute_difference_in_changes_between_members_as_percent_of_their_mean_size": 102.7}, "r²SCAN-D4 against ωB97M-V": {"on_each_member's_sign": {"agree": 3, "disagree": 0}, "on_each_pair's_order": {"agree": 2, "disagree": 1}, "mean_difference": 0.0833, "mean_absolute_difference_as_percent_of_the_mean_size": 4.1, "mean_absolute_difference_in_changes_between_members_as_percent_of_their_mean_size": 110.8}, "B2GP-PLYP-D3(BJ) against ωB97M-V": {"on_each_member's_sign": {"agree": 3, "disagree": 0}, "on_each_pair's_order": {"agree": 2, "disagree": 0, "too_close_to_tell": 1}, "mean_difference": 0.05, "mean_absolute_difference_as_percent_of_the_mean_size": 1.9, "mean_absolute_difference_in_changes_between_members_as_percent_of_their_mean_size": 40.5}, "CCSD(T) against ωB97M-V": {"on_each_member's_sign": {"agree": 2, "disagree": 0}, "on_each_pair's_order": {"agree": 1, "disagree": 0}, "mean_difference": -0.045, "mean_absolute_difference_as_percent_of_the_mean_size": 1.2, "mean_absolute_difference_in_changes_between_members_as_percent_of_their_mean_size": 18.9}}}, {"quantity": "the threshold at 0 K of dissociative ionisation, in eV", "methods_and_checks": ["A threshold is the least energy that an electron has to bring for the parts at rest, with no barrier or resonance calculated, and a negative one means that the step gives out energy. Single points in PySCF, in a triple-zeta basis with diffuse functions (quadruple zeta for CCSD(T)), on ωB97X-D3(BJ) structures, with a shared spin–orbit shift and, unless the value is vertical, zero-point energy. A member may never have been made. Each ion has the lowest form that any start reached. Other isomers weren't searched for, and may lie lower. The check that follows covers only the members that are marked as within it. On 16 measured thresholds of dissociative ionisation (of halomethanes, three hydrides and three carbonyls), ωB97M-V is off by a mean of 0.25 eV (2.1%), which passes the limit of 3% that was set beforehand, as do its trends."], "members": [{"member": "e⁻ + Zr(OH)2 → Zr(OH)⁺ + OH + 2 e⁻", "note": "The methods disagree on the spin of Zr(OH)2: the singlet is lower in ωB97M-V, by up to 0.05 eV. The relaxed Zr(OH)2 is taken as the triplet in every method.", "ωB97M-V": 11.53, "PBE0-D3(BJ)": 11.49, "r²SCAN-D4": 11.53, "B2GP-PLYP-D3(BJ)": 11.6, "CCSD(T)": 11.67}, {"member": "e⁻ + Zr(NMe2)(OH)2 → Zr(NMe2)(OH)⁺ + OH + 2 e⁻", "ωB97M-V": 11.35, "PBE0-D3(BJ)": 11.2, "r²SCAN-D4": 11.21, "B2GP-PLYP-D3(BJ)": 11.35, "CCSD(T)": 11.45}, {"member": "e⁻ + Zr(NMe2)2(OH)2 → Zr(NMe2)2(OH)⁺ + OH + 2 e⁻", "ωB97M-V": 10.93, "PBE0-D3(BJ)": 10.72, "r²SCAN-D4": 10.73, "B2GP-PLYP-D3(BJ)": 10.88}], "agreement": {"margin": 0.05, "all methods": {"on_each_member's_sign": {"agree": 3, "disagree": 0}, "on_each_pair's_order": {"agree": 3, "disagree": 0}}, "PBE0-D3(BJ) against ωB97M-V": {"on_each_member's_sign": {"agree": 3, "disagree": 0}, "on_each_pair's_order": {"agree": 3, "disagree": 0}, "mean_difference": -0.133, "mean_absolute_difference_as_percent_of_the_mean_size": 1.2, "mean_absolute_difference_in_changes_between_members_as_percent_of_their_mean_size": 28.3}, "r²SCAN-D4 against ωB97M-V": {"on_each_member's_sign": {"agree": 3, "disagree": 0}, "on_each_pair's_order": {"agree": 3, "disagree": 0}, "mean_difference": -0.113, "mean_absolute_difference_as_percent_of_the_mean_size": 1.0, "mean_absolute_difference_in_changes_between_members_as_percent_of_their_mean_size": 33.3}, "B2GP-PLYP-D3(BJ) against ωB97M-V": {"on_each_member's_sign": {"agree": 3, "disagree": 0}, "on_each_pair's_order": {"agree": 3, "disagree": 0}, "mean_difference": 0.00667, "mean_absolute_difference_as_percent_of_the_mean_size": 0.4, "mean_absolute_difference_in_changes_between_members_as_percent_of_their_mean_size": 20.0}, "CCSD(T) against ωB97M-V": {"on_each_member's_sign": {"agree": 2, "disagree": 0}, "on_each_pair's_order": {"agree": 1, "disagree": 0}, "mean_difference": 0.12, "mean_absolute_difference_as_percent_of_the_mean_size": 1.0, "mean_absolute_difference_in_changes_between_members_as_percent_of_their_mean_size": 22.2}}}, {"quantity": "the threshold at 0 K of dissociative attachment, with the electron on what remains, in eV", "methods_and_checks": ["A threshold is the least energy that an electron has to bring for the parts at rest, with no barrier or resonance calculated, and a negative one means that the step gives out energy. Single points in PySCF, in a triple-zeta basis with diffuse functions (quadruple zeta for CCSD(T)), on ωB97X-D3(BJ) structures, with a shared spin–orbit shift and, unless the value is vertical, zero-point energy. A member may never have been made. Each ion has the lowest form that any start reached. Other isomers weren't searched for, and may lie lower. Thresholds of attachment aren't checked against measurements."], "members": [{"member": "e⁻ + Zr(OH)2 → Zr(OH)⁻ + OH", "note": "The methods disagree on the spin of Zr(OH)2: the singlet is lower in ωB97M-V, by up to 0.05 eV. The relaxed Zr(OH)2 is taken as the triplet in every method. In the reference determinant of B2GP-PLYP-D3(BJ), Zr(OH)⁻ is a mixture of spins (⟨S²⟩ is 2.21, against 2.00 for a pure triplet), which makes B2GP-PLYP-D3(BJ) less sure.", "ωB97M-V": 4.88, "PBE0-D3(BJ)": 4.86, "r²SCAN-D4": 4.92, "B2GP-PLYP-D3(BJ)": 5.1, "CCSD(T)": 4.89}, {"member": "e⁻ + Zr(NMe2)(OH)2 → Zr(NMe2)(OH)⁻ + OH", "note": "In the reference determinant of B2GP-PLYP-D3(BJ), Zr(NMe2)(OH)⁻ is a mixture of spins (⟨S²⟩ is 0.91, against 0.75 for a pure doublet), which makes B2GP-PLYP-D3(BJ) less sure.", "ωB97M-V": 5.22, "PBE0-D3(BJ)": 5.17, "r²SCAN-D4": 5.26, "B2GP-PLYP-D3(BJ)": 5.31, "CCSD(T)": 5.19}, {"member": "e⁻ + Zr(NMe2)2(OH)2 → Zr(NMe2)2(OH)⁻ + OH", "ωB97M-V": 5.3, "PBE0-D3(BJ)": 5.11, "r²SCAN-D4": 5.12, "B2GP-PLYP-D3(BJ)": 5.21}], "agreement": {"margin": 0.05, "all methods": {"on_each_member's_sign": {"agree": 3, "disagree": 0}, "on_each_pair's_order": {"agree": 2, "disagree": 1}}, "PBE0-D3(BJ) against ωB97M-V": {"on_each_member's_sign": {"agree": 3, "disagree": 0}, "on_each_pair's_order": {"agree": 2, "disagree": 1}, "mean_difference": -0.0867, "mean_absolute_difference_as_percent_of_the_mean_size": 1.7, "mean_absolute_difference_in_changes_between_members_as_percent_of_their_mean_size": 40.5}, "r²SCAN-D4 against ωB97M-V": {"on_each_member's_sign": {"agree": 3, "disagree": 0}, "on_each_pair's_order": {"agree": 2, "disagree": 1}, "mean_difference": -0.0333, "mean_absolute_difference_as_percent_of_the_mean_size": 1.7, "mean_absolute_difference_in_changes_between_members_as_percent_of_their_mean_size": 52.4}, "B2GP-PLYP-D3(BJ) against ωB97M-V": {"on_each_member's_sign": {"agree": 3, "disagree": 0}, "on_each_pair's_order": {"agree": 2, "disagree": 1}, "mean_difference": 0.0733, "mean_absolute_difference_as_percent_of_the_mean_size": 2.6, "mean_absolute_difference_in_changes_between_members_as_percent_of_their_mean_size": 73.8}, "CCSD(T) against ωB97M-V": {"on_each_member's_sign": {"agree": 2, "disagree": 0}, "on_each_pair's_order": {"agree": 1, "disagree": 0}, "mean_difference": -0.01, "mean_absolute_difference_as_percent_of_the_mean_size": 0.4, "mean_absolute_difference_in_changes_between_members_as_percent_of_their_mean_size": 11.8}}}]}